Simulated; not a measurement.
{"formula": "LiYbW2O8", "space_group": "P2/c", "property": "relaxed structure and ground state", "method": {"name": "r²SCAN", "program": "dft", "spin_orbit_shift_from": {"band gap": "r²SCAN+SOC", "formation energy": "r²SCAN+SOC"}, "in_general": "The crystal is relaxed with density functional theory in a plane-wave PAW code, using r²SCAN, a meta-GGA functional, with spin. DFT starts from a learned potential's guess (PET-MAD or PET-OMat) where that lies near the starting structure, and from the starting structure too where the guess goes far. A few collinear magnetic orders are tried wherever a moment survives, and the relaxation keeps the starting symmetry unless such an order lowers it. All this is at 0 K, for perfectly ordered crystals, without zero-point energy, spin–orbit coupling, a Hubbard U or long-range dispersion forces.", "caveats": ["r²SCAN binds trivalent Yb too weakly, by about 0.6 eV for each Yb atom beyond its usual error, and divalent YbCl₂ by 0.4, in our tests against measurement. It also puts Yb's filled 4f levels too high, which narrows the gap of a compound of divalent Yb or closes it."]}, "notes": ["r²SCAN binds trivalent Yb too weakly, by about 0.6 eV for each Yb atom beyond its usual error, and divalent YbCl₂ by 0.4, in our tests against measurement. It also puts Yb's filled 4f levels too high, which narrows the gap of a compound of divalent Yb or closes it."], "caution": "Some of these results are doubtful; see the notes after them.", "structure": {"cell": {"a": 4.964, "b": 5.864, "c": 10.838, "beta": 114.73}, "sites": [["Li", "2e", 0, 0.2304, 0.25], ["Yb", "2f", 0.5, 0.8161, 0.25], ["W", "4g", 0.2654, 0.32, 0.0159], ["O", "4g", 0.1552, 0.3935, 0.5976], ["O", "4g", 0.2267, 0.1261, 0.1336], ["O", "4g", 0.282, 0.1356, 0.8876], ["O", "4g", 0.3466, 0.407, 0.3881]], "relaxed_in": "r²SCAN", "starting_structure": "a calculated one from the Materials Project", "before_relaxation": {"space_group": "P2/c", "cell": {"a": 5.073, "b": 6.027, "c": 11.146, "beta": 114.66}, "sites": [["Li", "2e", 0, 0.2273, 0.25], ["Yb", "2f", 0.5, 0.8395, 0.25], ["W", "4g", 0.2564, 0.3289, 0.0113], ["O", "4g", 0.1605, 0.3855, 0.5946], ["O", "4g", 0.2283, 0.1484, 0.1357], ["O", "4g", 0.2799, 0.1316, 0.8921], ["O", "4g", 0.3359, 0.4095, 0.3931]]}}, "values": {"volume_Å3_per_atom": 11.94, "density_g_per_cm3": 7.83, "formation_energy_eV_per_atom": -2.651, "cohesive_energy_eV_per_atom": 6.17, "band_gap_eV": 0.9, "least_direct_gap_eV": 0.9, "formation_energy_with_spin_orbit_eV_per_atom": -2.652, "band_gap_with_spin_orbit_eV": 0.77, "magnetic_order": "ferromagnetic", "net_spin_moment_μB_per_formula_unit": 1.0, "largest_atomic_spin_moment_μB": 0.94}, "notes_on_the_results": {"notes": ["Relaxed LiYbW₂O₈: space group P2/c, 24 atoms in the primitive cell, 11.94 Å³ per atom, 7.83 g/cm³", "Neighbours: Li has 6 O (2 at 2.03, 2 at 2.10 and 2 at 2.65 Å) [LiO₆ octahedron, uneven bonds, angles 72 to 119°; 2 more O at 3.04 Å]. Yb has 6 O (2 at 2.19, 2 at 2.20 and 2 at 2.30 Å) [YbO₆ octahedron, angles 76 to 112°; 2 more O at 3.09 Å]. W has 6 O at 1.78 to 2.26 Å [WO₆ octahedron, uneven bonds, angles 72 to 103°]. O1 has 2 W at 1.98 and 2.08 Å and 1 Yb at 2.19 Å. O2 has 1 W at 1.78 Å, 1 Li at 2.10 Å and 1 Yb at 2.30 Å. O3 has 1 W at 1.79 Å, 1 Yb at 2.20 Å and 1 Li at 2.65 Å. O4 has 2 W at 1.84 and 2.26 Å and 1 Li at 2.03 Å. The shortest W–W distance is 3.27 Å, Li–W 3.35 Å, Li–Yb 3.47 Å and Yb–W 3.62 Å.", "DFT ends in this structure both from the starting structure and from a learned potential's guess.", "Formation energy: −2.651 eV per atom, from bcc Li (space group Im-3m), fcc Yb (space group Fm-3m), bcc W (space group Im-3m) and O₂ molecules.", "Magnetism: undecided, since no other order was obtained on this structure. The results here are for the one that reached it, which is ferromagnetic, with a net moment of 1.00 μB per formula unit (μ₀M = 0.081 T). The moments within atomic spheres, whose radii are about 0.4 of each atom's shortest bond and so grow with it, are Yb 0.94 μB.", "This is the lowest state found from 13 collinear starts. On the structure to which parallel spins first relaxed, rougher runs with fewer k-points give the states these energies in meV per Yb, by the share of Yb–Yb pairs that are opposed: all at 4.96 Å, half at 5.81 Å and none at 5.89 Å, −15.4; none at 4.96 Å, half at 5.81 Å and all at 5.89 Å, −14.8; none at 4.96 Å, half at 5.81 Å and none at 5.89 Å, −14.8; all at 4.96 Å, half at 5.81 Å and all at 5.89 Å, −14.7; parallel, 0. With each relaxed and with the full k-points, the lowest of them no longer lies lower. The list leaves out further states, from −0.3 up.", "Parallel spins gain 19.4 meV per Yb by a distortion that changes the crystal's symmetry, to which an opposed start led. Much of that gain may come from another filling of the f orbitals, and not from the atoms' moves. No other order was obtained there, so none is compared with it.", "That distortion strains the crystal by up to 0.6% and shifts atoms by up to 0.03 Å, which is averaged out in the structure above.", "Band gap (r²SCAN): 0.90 eV, direct, at the zone-boundary point k = (0.5, 0, −0.5). Both edges belong to the minority spin. Here k is in the reciprocal axes of the conventional cell.", "Band gap in r²SCAN, with spin–orbit coupling: 0.77 eV, against 0.90 eV without it.", "Spin moments in μB with the coupling (and without it, on the same k-mesh), started from the ground state's own along c: Yb 0.86 (0.94), net 0.91 (1.00) per formula unit. Orbital moments aren't counted.", "In r²SCAN the coupling lowers the formation energy by 0.001 eV per atom, to −2.652."]}, "run_times": {"this_calculation": ["The learned potential PET-MAD, first guess at the structure, which DFT may not use (24 atoms): 14 s on 4 vCPUs (Intel Xeon).", "r²SCAN single point, 22 runs (spin-polarised): from 26 s (24 atoms, 48 k-points, light settings) to 3.5 min (48 atoms, 64 k-points) on 16 vCPUs, summing to 23 min.", "r²SCAN single point (24 atoms, 48 k-points, light settings): 18 s on 4 vCPUs (AMD EPYC).", "r²SCAN relaxation, 6 runs (spin-polarised): from 2.5 min (48 atoms, 36 k-points, 2 steps) to 11 min (48 atoms, 40 k-points, 11 steps) on 16 vCPUs, summing to 36 min.", "r²SCAN relaxation (48 atoms, 36 k-points, spin-polarised, 9 steps): 20 min on 32 vCPUs (AMD EPYC).", "r²SCAN relaxation, with its SCF unconverged (48 atoms, 36 k-points, spin-polarised): 8.8 min on 16 vCPUs (Intel Xeon).", "r²SCAN single point with band energies, 2 runs (24 atoms, 144 k-points, spin-polarised): 81 s (bands at 22 k-points) and 1.8 min (bands at 197 k-points) on 16 vCPUs (AMD EPYC).", "r²SCAN+SOC single point with band energies, 2 runs (24 atoms, 50 k-points): 11 min (bands at 19 k-points) and 21 min (with a search for the band edges over many further k-points) on 16 vCPUs (AMD EPYC).", "Together these used 38 vCPU-hours."]}}